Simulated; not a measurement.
{"formula": "NbIBr3", "space_group": "Immm", "property": "relaxed structure and formation energy", "method": {"name": "r²SCAN+rVV10", "program": "dft", "known_error": "On crystals of molecules or chains in our tests, it missed measured formation enthalpies by 0.07 eV per atom and volumes by 3% on average. Its competing phases and elements may have used any of our builds. Put on one zero, their energies agreed within 0.13 meV per atom in nine of ten, but about one magnetic run in fifty ended in another state."}, "notes": ["The values with spin–orbit coupling rest on a further run, with no atom moved. All the others leave it out.", "The hull is built from a list of measured and predicted phases of these elements, in the same method. Most of those were relaxed by a learned potential and then loosely by DFT, which in a few left the potential's cell as it was.", "In our tests the cohesive energies of 22 transition metals missed by 0.4 eV per atom on average, and a compound carries its elements' errors in proportion.", "A label such as Br1 counts that element's sites, in the structure's order.", "The formation energy is relative to bcc Nb, solid I₂ and solid Br₂.", "Our list of phases has no other structure of this formula, so none was compared."], "caution": "Some of these results are doubtful; see the notes after them.", "values": {"formation_energy_eV_per_atom": -0.942, "energy_above_hull_meV_per_atom": 4, "cohesive_energy_eV_per_atom": 3.48, "band_gap_eV": 1.05, "gap_is_direct": false, "least_direct_gap_eV": 1.09, "density_g_per_cm3": 4.93, "volume_Å3_per_atom": 30.98, "magnetic_order": "none", "formation_energy_with_spin_orbit_eV_per_atom": -0.936, "band_gap_with_spin_orbit_eV": 0.96, "least_direct_gap_with_spin_orbit_eV": 0.96, "dimensions_of_bonding": 1, "is_polar": false, "nearest_neighbours_Å": {"Nb–Br": 2.47, "Nb–I": 2.91}, "neighbours": {"Nb": "4 Br (2 at 2.47 and 2 at 2.58 Å), 2 I at 2.91 Å and 1 Nb at 3.08 Å [NbBr₄I₂ octahedron, angles 84 to 107°]", "I": "2 Nb at 2.91 Å (96° apart)", "Br1": "2 Nb at 2.58 Å (73° apart)", "Br2": "1 Nb at 2.47 Å"}, "lowest_mixture_of_other_formulas": [{"formula": "NbBr4", "space_group": "C2/m", "share_of_atoms": 0.5, "formation_energy_eV_per_atom": -1.057, "structure_is_from": "the Materials Project"}, {"formula": "NbI2Br2", "space_group": "Immm", "share_of_atoms": 0.5, "formation_energy_eV_per_atom": -0.835, "structure_is_from": "OQMD"}], "energy_above_that_mixture_meV_per_atom": 4}, "structure": {"cell": {"a": 7.411, "b": 8.531, "c": 9.799}, "sites": [["Nb", "4e", 0.2922, 0, 0], ["I", "4i", 0, 0, 0.1991], ["Br", "4j", 0.5, 0, 0.2106], ["Br", "8n", 0.2575, 0.2876, 0]], "relaxed_in": "r²SCAN+rVV10", "before_relaxation": {"source": "a calculated one, made by putting other elements into a structure from the Materials Project or the Crystallography Open Database and relaxing it with the learned potential PET-OMat", "space_group": "Immm", "cell": {"a": 7.553, "b": 9.283, "c": 11.038}, "sites": [["Nb", "4e", 0.2907, 0, 0], ["I", "4i", 0, 0, 0.1765], ["Br", "4j", 0.5, 0, 0.1877], ["Br", "8n", 0.2623, 0.2669, 0]]}}, "notes_on_the_results": {"notes": ["DFT reaches this structure both by itself and after a learned potential has taken the relaxation's first steps. No distortion of lower symmetry was looked for, except any that an order of spins or orbitals brings, so the crystal may be unstable against one.", "Through its 2 I and 4 Br, Nb shares edges with 2 Nb.", "The strongest bonds, judged by their lengths, form chains, and the shortest contact between those is Br–Br at 3.62 Å.", "No lower state came from starting with parallel or opposed spins.", "The band gap is indirect, from a point near k = (0.1, 0.5, 0.5) to a point near k = (0, 0.17, 0). The least direct gap lies at Γ. Here k is in the reciprocal axes of the conventional cell.", "At its size, the gap in r²SCAN+rVV10 is typically 20 to 40% too narrow, by our tests, and can be under half the real one."]}, "run_times": {"relaxation_and_ground_state": ["r²SCAN+rVV10 single point, 5 runs (10 atoms, 3×3×3 k-mesh): from 6 s (light settings) to 16 s on 4 vCPUs, summing to 45 s.", "r²SCAN+rVV10 relaxation, 4 runs (10 atoms): from 9 s (3×3×3 k-mesh, 5 steps) to 47 s (3×3×3 k-mesh, 8 steps) on 4 vCPUs, summing to 87 s.", "r²SCAN+rVV10 single point with band energies, 5 runs (10 atoms, 3×3×3 k-mesh): from 4 s (bands at 8 k-points) to 15 s (bands at 25 k-points) on 4 vCPUs, summing to 44 s.", "r²SCAN+rVV10+SOC single point with band energies (10 atoms, 3×3×3 k-mesh, bands at 12 k-points): 19 s on 4 vCPUs (Intel Xeon 6975P-C).", "Together these used 13 vCPU-minutes."]}}